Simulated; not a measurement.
{"formula": "Rb3SrCd2Cl9", "space_group": "P-3m1", "property": "spin–orbit splittings at the band edges", "method": {"name": "r²SCAN with spin–orbit coupling", "program": "dft", "known_error": "In our tests on 11 semiconductors with no atom heavier than tellurium, r²SCAN's split-off energies were typically 5% under the measured ones (in Carrier and Wei, arXiv:cond-mat/0403409), while its gaps are usually too narrow, and its spin splittings have had only one test against measurement (Sakano et al., arXiv:1205.3005)."}, "notes": ["The bands, and so the gap, were made self-consistent with spin–orbit coupling, with no atom moved.", "The crystal has an inversion, which with time reversal keeps every level twofold, so no band's spins are split.", "The remaining notes are on the crystal's structure and ground state.", "The gap of a halide in r²SCAN+rVV10 is typically 25 to 35% too narrow, by our tests."], "values": {"r²SCAN_gap_without_the_coupling_eV": 3.95, "r²SCAN_gap_with_the_coupling_eV": 3.94, "valence_top_at": "Γ", "conduction_bottom_at": "Γ", "valence_spin_splitting_meV": 0, "valence_spin_splitting_coefficient_α_eV_Å": 0, "conduction_spin_splitting_meV": 0, "conduction_spin_splitting_coefficient_α_eV_Å": 0}, "structure": {"cell": {"a": 7.463, "c": 9.357}, "sites": [["Rb", "1a", 0, 0, 0], ["Rb", "2d", "1/3", "2/3", 0.3035], ["Sr", "1b", 0, 0, 0.5], ["Cd", "2d", "1/3", "2/3", 0.8409], ["Cl", "3e", 0.5, 0, 0], ["Cl", "6i", 0.1706, 0.8294, 0.6827]], "relaxed_in": "r²SCAN+rVV10", "starting_structure": "a calculated one from the Alexandria database"}, "ground_state": {"method": "r²SCAN+rVV10", "program": "dft", "energy_above_hull_meV_per_atom": 50, "magnetic_order": "none"}, "notes_on_the_results": {"notes": ["Without the coupling, neither edge is a threefold level that lies clear of the other bands, so no split-off energy is given."]}, "run_times": {"this_property": ["r²SCAN single point, 2 runs (15 atoms): 12 s (18 k-points) and 18 s (100 k-points) on 4 vCPUs (Intel Xeon).", "r²SCAN single point with band energies, 2 runs (15 atoms, 18 k-points): 18 s (bands at 11 k-points) and 20 s (bands at 24 k-points) on 4 vCPUs (Intel Xeon).", "r²SCAN+SOC single point with band energies (15 atoms, 18 k-points, with a search for the band edges over many further k-points): 16 s on 16 vCPUs (Intel Xeon).", "Together these used 8.8 vCPU-minutes."]}}